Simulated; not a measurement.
{"material": "amorphous Ti₀.₆Si₀.₄O₂ on monolayer MoSe₂", "family": "amorphous insulators on monolayer channels", "design": {"channel": "MoSe2", "host": "Ti", "guest": "Si", "share": 0.4, "nitrogen": 0}, "what": "one periodic stack of amorphous Ti₀.₆Si₀.₄O₂ and monolayer MoSe₂, with two interfaces", "formula": "Mo12Ti26H8O90Se24Si17", "method": "A stack is periodic, with one perfect trigonal prismatic sheet of 12 formula units between the two faces of a film of the insulator. The film was melted and quenched alone by the learned potential PET-MAD, with every mass set to 25 u, and four hydrogens on each face, which extra anions balance (two H₂O in an oxide). Restraints kept it within 21 Å, the anions apart, and each hydrogen on an anion near its face. That potential, with D3's dispersion, laid the sheet on the film and set the stack's height. Then r²SCAN+rVV10 relaxed its atoms for up to about eight steps at Γ, and r²SCAN at one other k-point lined up the sheet and the film's middle by the potentials at their atoms. The insulator's edges are medians over 6 cells of the glass alone, which PET-MAD quenched and r²SCAN relaxed. They are from PBE0 with 1/ε∞ of exact exchange, in one snapshot of PET-MAD's zero-point and 300 K vibrations. The sheet is cut from the 2H crystal, as r²SCAN+rVV10 relaxes that. Its edges are the free sheet's in HSE06, each moved as spin–orbit coupling moves r²SCAN's. The code is our DFT code, but for the crystal, the spin–orbit shifts and the glass's ε∞, which are VASP's.", "check_against_measurements": {"summary": "This method failed its check, against 20 barriers for holes by photoemission on MoS₂ and WS₂ of one or more layers. A change of insulator was 1.31 eV off (root mean square), where 0.5 was allowed and predicting no change gives 1.28. The values were 1.0 eV off, and the worst, one each of TiO₂ and ZnO, 2.5 eV. Three changes of channel on silica were 0.95 eV off, against 0.57. Six conduction edges by internal photoemission were from 0.4 eV too low to 1.4 eV too high. These figures are from before hydrogen was tethered to the anions in the melt. The channel's gap, which the barrier for electrons subtracts, is unchecked, as are the density, the permittivity and the bonds.", "properties": {}}, "caveats": ["The barriers rest on the dipoles of the film's faces, which the potential and the assumed amount of hydrogen set, and the standard errors leave that out. The potential feels no long-range field, and nothing keeps a film unpolarised. So a stack's barriers are for the film's middle, between faces whose own can differ by 2 eV. An insulator that is grown on a sheet may meet it quite differently, and its screening of the sheet's gap isn't included.", "A stack has a gap if r²SCAN gives it over 0.3 eV at its one k-point. The others are averaged in, and the mean is unsound if they are the majority.", "By our own rule, a cell is partly crystallised if its cations' strongest Bragg peak is over half a perfect crystal's. Glassy ones have 0.15 to 0.4 of it, and some lie between.", "The hybrid's gaps of these glasses can miss those of real films by about 2 eV either way. Silica's is 9.9 eV against a measured 8.9 (Afanas'ev and Stesmans, 2000).", "The quick quench leaves defects in some films, such as molecules of water, or silicon with under four anions."], "this_stack": {"electron_barrier_ev": 0.879, "hole_barrier_ev": 3.44, "r2scan_gap_at_one_k_point_ev": 1.429}, "mean_of_all_stacks": {"electron_barrier_ev": 0.652, "hole_barrier_ev": 3.668, "percent_with_a_gap": 93.75}, "partly_crystallised": false, "strongest_bragg_peak_of_the_cations": 0.192, "closest_pair_across_without_hydrogen": {"atoms": "Se–O", "angstrom": 3.07}, "hydrogens_on_no_anion": 0, "oxygens_with_two_or_more_hydrogens": 2, "silicons_with_under_four_anions": 0, "quench_ps": 14.1, "structure_from_learned_potential": {"lattice_angstrom": [[11.46, 0.0, 0.0], [-5.73, 9.924, 0.0], [0.0, 0.0, 27.321]], "sites_fractional": [["Mo", 0.1623, 0.6485, 0.059], ["Se", 0.83, 0.3161, 0.9984], ["Se", 0.8295, 0.3162, 0.119], ["Mo", 0.3295, 0.982, 0.0593], ["Se", 0.9957, 0.6491, 0.9985], ["Se", 0.9958, 0.6485, 0.1199], ["Mo", 0.1619, 0.1483, 0.0594], ["Se", 0.8297, 0.8154, 0.9984], ["Se", 0.8281, 0.8156, 0.1198], ["Mo", 0.3286, 0.4822, 0.0587], ["Se", 0.9955, 0.1495, 0.9991], ["Se", 0.9952, 0.1485, 0.1198], ["Mo", 0.4954, 0.8151, 0.0582], ["Se", 0.1621, 0.4823, 0.9981], ["Se", 0.1632, 0.4828, 0.1196], ["Mo", 0.4962, 0.3156, 0.0589], ["Se", 0.1619, 0.9799, 0.9998], ["Se", 0.1624, 0.982, 0.1201], ["Mo", 0.6626, 0.6488, 0.059], ["Se", 0.3289, 0.3151, 0.9987], ["Se", 0.3292, 0.3157, 0.1194], ["Mo", 0.8288, 0.9819, 0.0589], ["Se", 0.4958, 0.6483, 0.9981], ["Se", 0.4954, 0.6492, 0.119], ["Mo", 0.6625, 0.1486, 0.0586], ["Se", 0.3283, 0.8156, 0.9981], ["Se", 0.3296, 0.8152, 0.1193], ["Mo", 0.8291, 0.4827, 0.059], ["Se", 0.4957, 0.1485, 0.9983], ["Se", 0.4963, 0.1493, 0.1193], ["Mo", 0.9949, 0.8145, 0.0597], ["Se", 0.6628, 0.4824, 0.9984], ["Se", 0.6621, 0.4821, 0.1196], ["Mo", 0.9965, 0.3162, 0.0592], ["Se", 0.6629, 0.9824, 0.9978], ["Se", 0.6614, 0.9807, 0.1185], ["Ti", 0.2323, 0.532, 0.4899], ["O", 0.0069, 0.8436, 0.8702], ["Ti", 0.3847, 0.6199, 0.3715], ["Ti", 0.1439, 0.0208, 0.855], ["O", 0.892, 0.9792, 0.6247], ["Si", 0.9472, 0.7782, 0.2979], ["Si", 0.5112, 0.7691, 0.5191], ["O", 0.5332, 0.0235, 0.3974], ["O", 0.7849, 0.7133, 0.6215], ["Si", 0.0024, 0.7497, 0.5333], ["O", 0.6656, 0.6022, 0.7064], ["Ti", 0.4056, 0.6409, 0.7909], ["O", 0.3047, 0.4438, 0.3444], ["O", 0.3821, 0.7806, 0.3531], ["O", 0.1202, 0.0016, 0.3993], ["Si", 0.1383, 0.1105, 0.4414], ["O", 0.9922, 0.0745, 0.4617], ["Ti", 0.7273, 0.7685, 0.7472], ["O", 0.3304, 0.0893, 0.7382], ["O", 0.0633, 0.4651, 0.4651], ["O", 0.2867, 0.9883, 0.5547], ["O", 0.0802, 0.5411, 0.7243], ["Ti", 0.1801, 0.4568, 0.7219], ["Si", 0.5662, 0.9272, 0.7619], ["O", 0.0088, 0.8674, 0.571], ["O", 0.7948, 0.1399, 0.3079], ["Ti", 0.2282, 0.0551, 0.604], ["O", 0.3203, 0.5711, 0.4308], ["O", 0.8919, 0.8342, 0.7149], ["Ti", 0.8204, 0.4583, 0.3289], ["O", 0.2962, 0.529, 0.8379], ["O", 0.9152, 0.7934, 0.2407], ["Ti", 0.9841, 0.1395, 0.6576], ["O", 0.0685, 0.101, 0.7053], ["O", 0.3509, 0.9783, 0.4594], ["O", 0.8091, 0.4161, 0.4543], ["O", 0.1085, 0.8285, 0.49], ["O", 0.6583, 0.4508, 0.6327], ["O", 0.405, 0.1658, 0.6318], ["Ti", 0.7361, 0.823, 0.3722], ["O", 0.7888, 0.0047, 0.3896], ["O", 0.6658, 0.1206, 0.2128], ["Ti", 0.4803, 0.3522, 0.6213], ["O", 0.8533, 0.6668, 0.5105], ["O", 0.6762, 0.8738, 0.3044], ["O", 0.5398, 0.162, 0.8284], ["O", 0.2217, 0.2604, 0.4175], ["O", 0.9406, 0.4359, 0.6154], ["O", 0.0468, 0.6557, 0.562], ["O", 0.8422, 0.7883, 0.3353], ["O", 0.5332, 0.6349, 0.5313], ["Si", 0.5036, 0.0895, 0.4455], ["O", 0.8216, 0.387, 0.7485], ["O", 0.0648, 0.9382, 0.7888], ["O", 0.2194, 0.0987, 0.4873], ["O", 0.1295, 0.1067, 0.9103], ["O", 0.1868, 0.1938, 0.5994], ["Ti", 0.8894, 0.207, 0.3667], ["O", 0.0762, 0.2819, 0.8692], ["Ti", 0.9435, 0.5688, 0.7389], ["Ti", 0.255, 0.7622, 0.6954], ["Si", 0.7529, 0.5942, 0.6594], ["O", 0.7813, 0.8347, 0.5414], ["O", 0.4436, 0.9256, 0.7313], ["O", 0.9344, 0.6316, 0.3065], ["O", 0.3254, 0.4435, 0.7565], ["O", 0.6567, 0.875, 0.7325], ["O", 0.5059, 0.3459, 0.7806], ["Si", 0.9037, 0.3546, 0.4699], ["O", 0.623, 0.5364, 0.4613], ["Ti", 0.7231, 0.7063, 0.4896], ["O", 0.0786, 0.3397, 0.7697], ["O", 0.5124, 0.0087, 0.3016], ["O", 0.8995, 0.3718, 0.3572], ["O", 0.9889, 0.2412, 0.5944], ["O", 0.8654, 0.2182, 0.4375], ["Ti", 0.6589, 0.4143, 0.4338], ["Ti", 0.7605, 0.218, 0.726], ["Ti", 0.1874, 0.3586, 0.5977], ["O", 0.1341, 0.7949, 0.7229], ["Ti", 0.4302, 0.0608, 0.6883], ["O", 0.3834, 0.4641, 0.6027], ["O", 0.3016, 0.0365, 0.8493], ["O", 0.3502, 0.7031, 0.5105], ["Si", 0.4294, 0.9415, 0.3521], ["Ti", 0.6635, 0.1544, 0.2771], ["O", 0.4941, 0.8226, 0.8073], ["Si", 0.4333, 0.4748, 0.5447], ["O", 0.8847, 0.5987, 0.6815], ["O", 0.4969, 0.3795, 0.5507], ["O", 0.1572, 0.4971, 0.5662], ["O", 0.8717, 0.1796, 0.6902], ["Ti", 0.8126, 1.0, 0.4598], ["O", 0.5488, 0.879, 0.5623], ["O", 0.3128, 0.9825, 0.3533], ["Si", 0.1948, 0.0191, 0.3469], ["O", 0.1545, 0.3635, 0.6633], ["Si", 0.9456, 0.7959, 0.8156], ["O", 0.705, 0.4672, 0.3706], ["Si", 0.8824, 0.2959, 0.5849], ["O", 0.9324, 0.6589, 0.7939], ["Si", 0.2129, 0.286, 0.3589], ["Si", 0.8647, 0.8528, 0.5907], ["O", 0.8049, 0.7956, 0.8073], ["Ti", 0.0712, 0.9425, 0.717], ["O", 0.0528, 0.2368, 0.3506], ["O", 0.7296, 0.1792, 0.5974], ["Ti", 0.3787, 0.1735, 0.7964], ["Si", 0.0832, 0.5668, 0.5976], ["O", 0.2444, 0.1763, 0.3308], ["O", 0.3438, 0.9117, 0.653], ["O", 0.675, 0.0861, 0.7752], ["Ti", 0.4937, 0.4616, 0.7396], ["O", 0.4336, 0.377, 0.6829], ["O", 0.6118, 0.1743, 0.6911], ["O", 0.6156, 0.8318, 0.4738], ["O", 0.5911, 0.1037, 0.4937], ["O", 0.1393, 0.9564, 0.654], ["O", 0.7104, 0.3307, 0.2841], ["O", 0.5576, 0.6293, 0.7782], ["O", 0.5628, 0.6845, 0.3731], ["O", 0.3234, 0.6516, 0.7319], ["O", 0.8037, 0.8204, 0.4362], ["O", 0.5249, 0.2372, 0.4331], ["O", 0.0924, 0.9105, 0.3077], ["O", 0.1838, 0.6512, 0.641], ["Si", 0.2436, 0.9727, 0.4979], ["O", 0.7958, 0.0638, 0.519], ["Ti", 0.6548, 0.0575, 0.5466], ["O", 0.2892, 0.4154, 0.5163], ["O", 0.238, 0.2051, 0.8169], ["O", 0.8788, 0.3265, 0.5276], ["Ti", 0.1896, 0.3473, 0.8185], ["H", 0.7297, 0.1879, 0.1906], ["H", 0.8353, 0.7194, 0.227], ["H", 0.7317, 0.9729, 0.301], ["H", 0.5846, 0.8572, 0.3039], ["H", 0.2084, 0.1753, 0.927], ["H", 0.0719, 0.2128, 0.8914], ["H", 0.6048, 0.1467, 0.8088], ["H", 0.4936, 0.0843, 0.8496]]}, "structure_after_r2scan": {"lattice_angstrom": [[11.46, 0.0, 0.0], [-5.73, 9.924, 0.0], [0.0, 0.0, 27.321]], "sites_fractional": [["Mo", 0.1556, 0.6313, 0.0594], ["Se", 0.8234, 0.2985, 0.9986], ["Se", 0.8235, 0.2994, 0.1192], ["Mo", 0.3229, 0.9649, 0.0598], ["Se", 0.9897, 0.6322, 0.9983], ["Se", 0.9894, 0.6316, 0.1204], ["Mo", 0.1554, 0.1305, 0.0596], ["Se", 0.8232, 0.7982, 0.9984], ["Se", 0.8219, 0.7978, 0.1201], ["Mo", 0.3228, 0.4657, 0.0593], ["Se", 0.9889, 0.1316, 0.999], ["Se", 0.9889, 0.1308, 0.1205], ["Mo", 0.4892, 0.7978, 0.0589], ["Se", 0.156, 0.465, 0.9984], ["Se", 0.1567, 0.4653, 0.1203], ["Mo", 0.4906, 0.2982, 0.0594], ["Se", 0.156, 0.9634, 0.9992], ["Se", 0.1559, 0.9645, 0.1207], ["Mo", 0.6557, 0.6313, 0.0591], ["Se", 0.3236, 0.2986, 0.9994], ["Se", 0.3232, 0.2983, 0.1201], ["Mo", 0.8224, 0.9647, 0.0593], ["Se", 0.4892, 0.6314, 0.9981], ["Se", 0.4895, 0.6319, 0.12], ["Mo", 0.6556, 0.1307, 0.0592], ["Se", 0.3221, 0.7983, 0.9985], ["Se", 0.3229, 0.7977, 0.1202], ["Mo", 0.8231, 0.4662, 0.0592], ["Se", 0.4891, 0.1309, 0.9985], ["Se", 0.49, 0.1317, 0.1204], ["Mo", 0.9894, 0.7978, 0.0597], ["Se", 0.6564, 0.465, 0.9983], ["Se", 0.6564, 0.4655, 0.1202], ["Mo", 0.9905, 0.2984, 0.0595], ["Se", 0.656, 0.9646, 0.9981], ["Se", 0.6552, 0.9632, 0.1196], ["Ti", 0.2328, 0.5387, 0.4909], ["O", 0.0087, 0.8519, 0.868], ["Ti", 0.3862, 0.6205, 0.3728], ["Ti", 0.1463, 0.0293, 0.8535], ["O", 0.8958, 0.9874, 0.6228], ["Si", 0.9459, 0.7808, 0.2993], ["Si", 0.5133, 0.7734, 0.5196], ["O", 0.536, 0.0243, 0.3968], ["O", 0.7851, 0.7214, 0.6194], ["Si", 0.0041, 0.752, 0.5345], ["O", 0.6671, 0.6085, 0.7047], ["Ti", 0.4047, 0.6457, 0.7902], ["O", 0.3063, 0.4442, 0.3462], ["O", 0.3836, 0.7805, 0.3538], ["O", 0.1212, 0.0022, 0.4012], ["Si", 0.1403, 0.1107, 0.4436], ["O", 0.9959, 0.073, 0.4662], ["Ti", 0.7283, 0.7751, 0.7449], ["O", 0.3344, 0.0998, 0.736], ["O", 0.0664, 0.4836, 0.466], ["O", 0.2899, 0.9842, 0.5545], ["O", 0.0784, 0.5497, 0.7276], ["Ti", 0.1796, 0.4659, 0.7199], ["Si", 0.5655, 0.9321, 0.7605], ["O", 0.0117, 0.8735, 0.5704], ["O", 0.79, 0.1375, 0.3123], ["Ti", 0.2322, 0.061, 0.6011], ["O", 0.3247, 0.5732, 0.4325], ["O", 0.8936, 0.8416, 0.7126], ["Ti", 0.8207, 0.4594, 0.3284], ["O", 0.2953, 0.5287, 0.8362], ["O", 0.9123, 0.8022, 0.2433], ["Ti", 0.9865, 0.146, 0.6574], ["O", 0.0734, 0.1097, 0.7038], ["O", 0.3519, 0.975, 0.4586], ["O", 0.8075, 0.4224, 0.4547], ["O", 0.1084, 0.8268, 0.4902], ["O", 0.6619, 0.4588, 0.6308], ["O", 0.4093, 0.17, 0.6292], ["Ti", 0.7364, 0.8251, 0.3744], ["O", 0.7945, 0.006, 0.3955], ["O", 0.6783, 0.1193, 0.2151], ["Ti", 0.4833, 0.3568, 0.6204], ["O", 0.853, 0.6648, 0.5131], ["O", 0.6803, 0.8798, 0.3082], ["O", 0.544, 0.1751, 0.8284], ["O", 0.22, 0.2609, 0.4198], ["O", 0.9431, 0.4387, 0.6168], ["O", 0.0501, 0.6627, 0.5653], ["O", 0.8431, 0.789, 0.3386], ["O", 0.5369, 0.639, 0.5316], ["Si", 0.5041, 0.0891, 0.4447], ["O", 0.8147, 0.3889, 0.748], ["O", 0.0639, 0.946, 0.7867], ["O", 0.2253, 0.0984, 0.4884], ["O", 0.1405, 0.1171, 0.9089], ["O", 0.1926, 0.2008, 0.5973], ["Ti", 0.8912, 0.2125, 0.3692], ["O", 0.0707, 0.278, 0.8649], ["Ti", 0.9362, 0.5681, 0.7384], ["Ti", 0.2619, 0.7746, 0.6951], ["Si", 0.7557, 0.6026, 0.6576], ["O", 0.7896, 0.8472, 0.5377], ["O", 0.4426, 0.9315, 0.7303], ["O", 0.9325, 0.6332, 0.306], ["O", 0.3233, 0.4481, 0.7536], ["O", 0.6555, 0.8806, 0.7302], ["O", 0.5072, 0.3561, 0.7798], ["Si", 0.9077, 0.3673, 0.4704], ["O", 0.62, 0.5344, 0.461], ["Ti", 0.723, 0.7006, 0.4905], ["O", 0.0774, 0.3441, 0.7665], ["O", 0.5106, 0.0075, 0.3012], ["O", 0.903, 0.3779, 0.3576], ["O", 0.9925, 0.2465, 0.5932], ["O", 0.8754, 0.2343, 0.438], ["Ti", 0.6558, 0.4131, 0.4324], ["Ti", 0.7589, 0.2213, 0.7249], ["Ti", 0.1899, 0.3632, 0.596], ["O", 0.1438, 0.8128, 0.721], ["Ti", 0.43, 0.0672, 0.686], ["O", 0.3872, 0.4703, 0.6028], ["O", 0.3027, 0.0419, 0.8454], ["O", 0.3524, 0.7086, 0.5115], ["Si", 0.4299, 0.9415, 0.352], ["Ti", 0.6642, 0.1547, 0.2778], ["O", 0.4938, 0.828, 0.8058], ["Si", 0.4345, 0.4791, 0.5448], ["O", 0.8879, 0.6071, 0.6797], ["O", 0.4965, 0.3822, 0.5498], ["O", 0.1595, 0.5035, 0.5667], ["O", 0.8726, 0.1864, 0.6892], ["Ti", 0.8146, 0.9896, 0.4648], ["O", 0.5542, 0.8824, 0.5632], ["O", 0.3131, 0.9823, 0.3544], ["Si", 0.1953, 0.0196, 0.3486], ["O", 0.1558, 0.3688, 0.662], ["Si", 0.9466, 0.8038, 0.8138], ["O", 0.7037, 0.4678, 0.3698], ["Si", 0.8851, 0.301, 0.5846], ["O", 0.9339, 0.6671, 0.7917], ["Si", 0.2127, 0.2864, 0.3609], ["Si", 0.8676, 0.8613, 0.5888], ["O", 0.8045, 0.8012, 0.8051], ["Ti", 0.0736, 0.9477, 0.7155], ["O", 0.0536, 0.2392, 0.3519], ["O", 0.7326, 0.1849, 0.597], ["Ti", 0.381, 0.1813, 0.7947], ["Si", 0.0856, 0.5707, 0.5995], ["O", 0.2454, 0.1773, 0.3331], ["O", 0.3481, 0.9163, 0.6505], ["O", 0.6745, 0.0907, 0.774], ["Ti", 0.4929, 0.4681, 0.738], ["O", 0.4346, 0.3793, 0.6817], ["O", 0.6116, 0.18, 0.6898], ["O", 0.6144, 0.8344, 0.4735], ["O", 0.5922, 0.1075, 0.493], ["O", 0.1477, 0.9687, 0.6525], ["O", 0.71, 0.3303, 0.2847], ["O", 0.5565, 0.6352, 0.7761], ["O", 0.5643, 0.6838, 0.3754], ["O", 0.3235, 0.658, 0.7316], ["O", 0.8043, 0.8148, 0.4381], ["O", 0.5222, 0.2354, 0.4313], ["O", 0.0921, 0.9112, 0.3096], ["O", 0.1849, 0.6499, 0.6439], ["Si", 0.2462, 0.9696, 0.4978], ["O", 0.7972, 0.0722, 0.5196], ["Ti", 0.6545, 0.0618, 0.5468], ["O", 0.2887, 0.4202, 0.5176], ["O", 0.2385, 0.2099, 0.8136], ["O", 0.8837, 0.3372, 0.528], ["Ti", 0.1871, 0.3496, 0.8154], ["H", 0.7377, 0.1878, 0.1919], ["H", 0.8324, 0.7322, 0.2282], ["H", 0.7337, 0.9802, 0.3055], ["H", 0.5875, 0.8595, 0.306], ["H", 0.2195, 0.1835, 0.9264], ["H", 0.0741, 0.2192, 0.8902], ["H", 0.6089, 0.1589, 0.8096], ["H", 0.5006, 0.1009, 0.8513]]}, "definitions": "The barrier for holes is the channel's valence edge less the insulator's, and that for electrons is the insulator's conduction edge less the channel's. By our own rule, the glass's valence edge passes over one filled level for every 20 anions, which in oxides usually puts it 0.2 to 0.7 eV under the highest, and with nitrogen can put it further. Its conduction edge passes over up to as many empty levels that are spread over fewer than ten atoms.", "run_times": ["r²SCAN and HSE06 on the channel in our DFT code, 2 runs (3 to 12 atoms): 10 to 58 s each on 16 vCPUs (AMD EPYC).", "melt, quench and vibrations of the glass with PET-MAD, 6 runs (105 atoms): 3,016 to 3,149 s each on 4 vCPUs (AMD EPYC).", "r²SCAN relaxation of the glass in our DFT code, 6 runs (105 atoms): 225 to 812 s each on 16 vCPUs (AMD EPYC, Intel Xeon).", "levels of the glass in our DFT code, once with HSE06 and twice with dielectric-dependent PBE0, 6 runs (105 atoms): 251 to 456 s each on 16 vCPUs (AMD EPYC, Intel Xeon).", "melt and quench of the film with PET-MAD, 16 runs (141 atoms): 1,020 to 3,281 s each on 4 vCPUs (AMD EPYC, Intel Xeon).", "relaxation of the sheet on the film with PET-MAD and D3, 16 runs (177 atoms): 425 to 999 s each on 4 vCPUs (AMD EPYC).", "r²SCAN+rVV10 relaxation of the stack in our DFT code, 16 runs (177 atoms): 89 to 363 s each on 16 vCPUs (AMD EPYC, Intel Xeon)."]}